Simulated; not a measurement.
{"formula": "NaNpOsO6", "space_group": "P-31c", "property": "magnetic ground state among collinear orders", "method": {"name": "r²SCAN", "program": "dft", "known_error": "On compounds of Ce, Yb and the actinides in our tests, it told rightly whether a magnet has a net moment or is an antiferromagnet in 29 of 41, and gave moments to 30 of 43 that have no magnetic order."}, "notes": ["The moments are spins alone, and a site's is that within a sphere whose radius is about 0.4 of its atom's shortest bond. That holds only a third to three quarters of a 4d or 5d ion's spin.", "The values with spin–orbit coupling rest on a further run, with no atom moved and the spins started along c. All the others leave it out. A small change in an actinide's spin doesn't show that the coupling matters little.", "A partly filled 5f shell has several states in r²SCAN, and a calculation can end in one that is up to 0.1 eV per atom above the lowest, with another gap and another ranking of the magnetic orders.", "The moments on neptunium are the spins alone, without the orbital moment, which opposes the spin and is usually as large or larger. The real moments on neptunium, and their order, may be quite different, or they may vanish.", "r²SCAN puts the filled 5f levels of neptunium too high and the empty ones too low, so the real gap may be much wider than r²SCAN's, as it was by 1.5 to 2 eV in our tests of three dioxides.", "The magnetic orders were compared without spin–orbit coupling, which is strong on Os, and can change which is lowest."], "caution": "Some of these results are doubtful; see the notes after them.", "structure": {"cell": {"a": 5.371, "c": 9.933}, "sites": [["Na", "2b", 0, 0, 0], ["Np", "2c", "1/3", "2/3", 0.25], ["Os", "2d", "2/3", "1/3", 0.25], ["O", "12i", 0.0179, 0.3708, 0.6437]], "relaxed_in": "r²SCAN", "starting_structure": "a calculated one from the Alexandria database"}, "values": {"magnetic_order": "antiferromagnetic", "kind_of_order_is_decided_in_this_method": false, "net_moment_μB_per_formula_unit": 0.0, "site_moments_μB": {"Np": [1.32, -1.32], "Os": [1.19, -1.19], "O": [0.07, -0.07]}, "with_spin_orbit": {"sizes_of_spin_moments_μB": {"Np": 1.2, "Os": 1.16}}, "without_it_on_the_same_k_points": {"sizes_of_spin_moments_μB": {"Np": 1.32, "Os": 1.19}}, "list_of_orders": [{"order": "the ground state's order (spins opposed in none of the Np–Os pairs at 3.10 Å, all at 4.97 Å and none at 6.20 Å)", "energy_meV_per_magnetic_atom": -0.8}, {"order": "spins opposed in none of the Np–Os pairs at 3.10 Å, half at 4.97 Å and none at 6.20 Å", "energy_meV_per_magnetic_atom": -0.4}, {"order": "parallel spins", "energy_meV_per_magnetic_atom": 0}, {"order": "spins opposed in 1/3 of the Np–Os pairs at 3.10 Å, all at 4.97 Å and all at 6.20 Å", "energy_meV_per_magnetic_atom": 18.7}, {"order": "spins opposed in all of the Np–Os pairs at 3.10 Å, none at 4.97 Å and all at 6.20 Å (0.8 μB on Np)", "energy_meV_per_magnetic_atom": 98}, {"order": "Np opposed to Os (spins opposed in all of the Np–Os pairs at 3.10 Å, all at 4.97 Å and all at 6.20 Å) (0.8 μB on Np)", "energy_meV_per_magnetic_atom": 99}]}, "ground_state": {"method": "r²SCAN", "program": "dft", "energy_above_hull_meV_per_atom": 66}, "notes_on_the_results": {"notes": ["By their coarse meshes of k-points, the list's energies can be several meV off.", "The magnetic order is undecided, since the lowest states are too close to rank with confidence. One of them has a net moment of 4.0 μB per formula unit, and the values are for another. Spins are parallel out to 3.10 Å, and opposed in all of the Np–Os pairs at 4.97 Å and in none of the Np–Np pairs at 5.37 Å. The spins form alternating (001) layers, 5.0 Å apart.", "This is the lowest state found from 16 collinear starts. The list's distances and energies, per Np or Os atom, are from rougher runs with fewer k-points, on the structure relaxed from parallel spins. With the full k-points, and relaxed only where that promised a gain, this state lies 0.8 meV per Np or Os atom below parallel spins. Relaxing this order promised next to no gain, so its structure is the one to which the parallel start relaxed. The gap depends on the order: in r²SCAN and on the same k-points, another state, with a net moment of 4.0 μB per formula unit, has a gap that is 0.06 eV narrower. The list leaves out further states, from +18.7 up."]}}